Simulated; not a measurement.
{"formula": "SrRu2Ge2", "space_group": "I4/mmm", "property": "pair of antisites", "of": {"defect": "Ge and Ru on each other's sites", "charge": 0}, "method": {"name": "r²SCAN supercell, relaxed in a fixed cell", "program": "dft", "known_error": "It wasn't checked against measurement; in our tests larger cells changed it by up to 0.52 eV, and may change it by more where the two atoms aren't neighbours or leave their sites."}, "notes": ["Two nearby atoms of unlike elements, from among Ge, Ru and Sr, were exchanged in a supercell of 50 atoms that repeats every 9.7 Å, and all atoms were relaxed in the fixed cell."], "values": {"energy_to_exchange_two_nearby_atoms_eV": 3.23}, "structure": {"cell": {"a": 4.321, "c": 10.323}, "sites": [["Sr", "2a", 0, 0, 0], ["Ru", "4d", 0, 0.5, 0.25], ["Ge", "4e", 0, 0, 0.3575]], "relaxed_in": "r²SCAN", "starting_structure": "a calculated one from the Materials Project"}, "ground_state": {"method": "r²SCAN", "program": "dft", "energy_above_hull_meV_per_atom": 0, "magnetic_order": "none"}, "notes_on_the_results": {"notes": ["The cheapest pair that stays exchanged is Ge–Ru (2.43 Å), whose exchange takes 3.23 eV.", "The mean distance to the atoms that were nearest to each site goes from 2.43 to 2.46 Å with Ru on Ge's site (1 Ge and 3 Ru) and from 2.43 to 2.56 Å with Ge on Ru's site (1 Ru and 3 Ge, which end at 2.47 to 2.66 Å).", "A learned potential (PET-OMat) gave DFT its first guesses, and found no other low minimum by pushing the atoms around this pair, leaving aside any in which it goes back. Also relaxed: Ru–Sr (5.48 Å) from a pushed guess, 3.08 eV higher; Ru–Sr (5.48 Å) from its first guess, 3.11 eV higher. Ru–Sr (3.37 Å) doesn't count, since on relaxing one of the two atoms goes back to its own site. Further pairs were relaxed only with that potential, which puts Ge–Sr (3.39 Å) and Ge–Sr (3.69 Å) higher, though it can misrank them."]}, "run_times": {"this_property": ["The learned potential PET-OMat, relaxations of a supercell with an antisite pair, 2 runs (50 atoms): 40 s (4 defect positions) and 51 s (1 defect position) on 16 vCPUs (AMD EPYC).", "r²SCAN relaxation in a fixed cell, 7 runs (50 atoms, 18 k-points): from 51 s (4 steps) to 2.7 min (18 steps) on 16 vCPUs (AMD EPYC), summing to 9.5 min.", "r²SCAN single point, 10 runs (50 atoms): from 78 s (18 k-points, spin-polarised) to 4.7 min (150 k-points) on 16 vCPUs (AMD EPYC), summing to 24 min.", "r²SCAN single point, 2 runs (5 atoms): 9 s (180 k-points) and 43 s (1,500 k-points) on 4 vCPUs (AMD EPYC).", "Together these used 9.4 vCPU-hours.", "Its runs, timed or not, include those on the perfect crystal."]}}